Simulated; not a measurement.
{"formula": "LaMn4Ga8", "space_group": "I4/mmm", "property": "Bader charges", "method": {"name": "r²SCAN, with Bader's analysis of the density", "program": "our DFT code", "known_error": "In our tests on over 100 crystals, our DFT code's and VASP's mean charges of an element differed by 0.01 e in the median, and by about 0.3 e at most, in perchlorates, where our DFT code's match a calculation with all the electrons."}, "notes": ["Sites are numbered by element in the order of the structure's list, and are given only where an element's atoms differ by 0.05 e or more.", "A range is over the atoms of one site, which the magnetic order or its distortion makes unlike.", "A Bader charge is not an oxidation state: in a salt it's usually smaller, and in an alloy it also counts how the atoms share the space.", "Our own script averages the atoms' charges, and gives any maximum of the density on a bond between two like atoms of a non-metal or metalloid to those atoms.", "Electrons between the atoms, as in an electride, count as an atom's unless the density has a maximum there.", "The remaining notes are on the crystal's structure and ground state.", "A non-collinear magnetic order, of which none was calculated, may be lower.", "r²SCAN can give a metal moments that are too large, or that the real one lacks, and can choose the wrong order."], "caution": "The crystal's structure or ground state is in some doubt; see the notes after the results.", "values": {"mean_charges_e": {"La": 1.38, "Mn": 0.24, "Ga": -0.29}, "charges_of_unlike_sites_e": {"Ga1": {"from": -0.27, "to": -0.19}, "Ga2": -0.35}, "mean_basin_volumes_Å3": {"La": 21.8, "Mn": 13.5, "Ga": 17.5}}, "structure": {"cell": {"a": 9.013, "c": 5.306}, "sites": [["La", "2a", 0, 0, 0], ["Mn", "8f", 0.25, 0.25, 0.25], ["Ga", "8i", 0.3448, 0, 0], ["Ga", "8j", 0.264, 0.5, 0]], "relaxed_in": "r²SCAN", "starting_structure": "a calculated one from the Alexandria database"}, "ground_state": {"method": "r²SCAN", "program": "our DFT code", "energy_above_hull_meV_per_atom": 63, "magnetic_order": "antiferromagnetic"}, "notes_on_the_results": {"notes": ["The remaining notes are on the crystal's structure and ground state.", "In its magnetic order, a distortion strains the crystal by up to 0.4% and shifts atoms by up to 0.04 Å, which is averaged out in the structure that is given."]}, "run_times": {"this_property": ["Our DFT code, r²SCAN single point with Bader charges (26 atoms, 192 k-points, spin-polarised): 6.2 min on 16 vCPUs (Intel Xeon)."]}}